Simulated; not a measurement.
{"formula": "Sb2S3", "space_group": "Pnma", "property": "band gap", "method": {"name": "HSE06, without phonons or spin–orbit coupling, but for the values that name the coupling", "program": "our DFT code", "known_error": "In our tests on 150 semiconductors to which it gave 1 to 4 eV, HSE06 missed the measured gap by 0.3 eV on average, and was up to about 1 eV too narrow in ionic ones."}, "notes": ["The change that spin–orbit coupling makes to the gap is from HSE06 made self-consistent with it.", "In our tests on 16 gaps under 4 eV, HSE06 with the coupling was 0.2 eV narrower than measured on average, and it can be 1 eV narrower in an ionic crystal.", "Coordinates of k are in the reciprocal axes of the conventional cell."], "caution": "The crystal's structure or ground state is in some doubt; see the notes after the results.", "structure": {"cell": {"a": 11.479, "b": 3.842, "c": 11.214}, "sites": [["Sb", "4c", 0.0289, 0.25, 0.1732], ["Sb", "4c", 0.3526, 0.25, 0.965], ["S", "4c", 0.0496, 0.25, 0.6223], ["S", "4c", 0.2046, 0.25, 0.3091], ["S", "4c", 0.376, 0.25, 0.5608]], "relaxed_in": "r²SCAN+rVV10", "starting_structure": "a measured one from the Crystallography Open Database"}, "values": {"band_gap_eV": 1.82, "gap_type": "indirect", "valence_top_at": "Γ", "conduction_bottom_at": "zone-boundary point k = (0, 0, 0.5)", "least_direct_gap_eV": 1.97, "least_direct_gap_at": "Γ", "band_gap_with_spin_orbit_eV": 1.77, "least_direct_gap_with_spin_orbit_eV": 1.83}, "measured": ["The measured band gap is 1.7 eV, at an unstated temperature, from the onset of absorption, on a thin single-crystal flake, taken here to be of the form with space group Pnma (Yang et al., Nature Communications, 2019).", "A measured gap includes the effects of vibrations and of spin–orbit coupling, which usually narrow it, and an optical one is lower again by the exciton's binding. Where the gap is indirect, a value that isn't said to be direct or indirect may be the lowest direct gap.", "Measured: band gap 1.62 eV.", "Measured: band gap 1.7 eV (0 K).", "Measured: band gap 1.72 eV (orthorhombic, 298 K, direct).", "Measured: smallest direct gap 1.72 eV (single crystal, optical absorption).", "Measured: smallest direct gap 1.72 eV (single crystal, direct, optical absorption)."], "ground_state": {"method": "r²SCAN+rVV10", "program": "our DFT code", "energy_above_hull_meV_per_atom": 0, "band_gap_eV": 1.47, "band_gap_with_spin_orbit_eV": 1.42, "magnetic_order": "none"}, "notes_on_the_results": {"notes": ["At their nearest, the two edges' k-points lie 0.28 Å⁻¹ apart.", "The remaining notes are on the crystal's structure and ground state.", "Only estimates put some other structures of this formula higher, so one may still be lower. They rest partly on a stored DFT result in ABINIT's r²SCAN, shifted by a fit to the scale of our DFT code's r²SCAN+rVV10, and partly on a structure that a learned potential relaxed, and DFT didn't."]}, "run_times": {"this_property": ["Our DFT code, HSE06 single point with band energies (20 atoms, 32 k-points, bands at 1 k-point): 2.9 min on 32 vCPUs (AMD EPYC).", "Our DFT code, HSE06 single point with band energies (20 atoms, 6 k-points, bands at 2 k-points): 59 s on 16 vCPUs (Intel Xeon).", "Our DFT code, HSE06+SOC single point with band energies (20 atoms, 6 k-points, bands at 2 k-points): 6.8 min on 32 vCPUs (Intel Xeon).", "Together these used 5.4 vCPU-hours."]}}